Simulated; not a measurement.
{"formula": "Ba3Fe2O8", "space_group": "C2/m", "property": "a calculation that gave no result", "of": {"calculation": "a search for hops in a learned potential", "settings": {"ion": "O", "by": "interstitial"}}, "method": {"name": "a search for hops in a learned potential, for the crystal as relaxed in r²SCAN+U (U = 2.5 eV on Fe)", "program": "UPET 0.3.1, and the DFT code"}, "notes": ["The remaining notes are on the crystal's structure and ground state.", "In our tests on oxides, the gap in r²SCAN with a U missed measured ones by 0.5 eV on average, and was about as often too wide as too narrow.", "r²SCAN+U can choose the wrong magnetic order, or give one to a crystal that really has none.", "With a U, an order of the d orbitals can distort a crystal far more than it really does."], "structure": {"cell": {"a": 9.848, "b": 5.722, "c": 7.851, "beta": 113.52}, "sites": [["Ba", "2a", 0, 0, 0], ["Ba", "4i", 0.2068, 0, 0.6219], ["Fe", "4i", 0.4074, 0, 0.2189], ["O", "4i", 0.2673, 0, 0.295], ["O", "4i", 0.3089, 0, 0.9842], ["O", "8j", 0.0257, 0.2681, 0.3084]], "relaxed_in": "r²SCAN+U (U = 2.5 eV on Fe)", "starting_structure": "a guess, made by putting other elements into another crystal's structure, and relaxing or resizing it with learned potentials"}, "ground_state": {"method": "r²SCAN+U", "program": "dft", "energy_above_hull_meV_per_atom": 106, "magnetic_order": "antiferromagnetic"}, "notes_on_the_results": {"notes": ["No barrier is given for interstitial O, since the search in the learned potential failed to reach the saddle of a hop that may decide the barrier. So DFT had no sound path to calculate. The search ran in the learned potential PET-OMat, in a supercell of 52 atoms that repeats every 9.7 Å, with the crystal's lattice held. The interstitial and its saddles were then relaxed again in a cell of 312 atoms (15.9 Å), whose energies are given. The potential has no notion of charge. In PET-OMat the perfect supercell is slightly unstable: relaxed from small random shifts, its atoms end up to 0.25 Å from their sites, and its energy falls by 1.0 meV per atom, or 0.05 eV in all. The hops are those of the distorted supercell, with one of each kind standing for the rest. The interstitial can rest in several forms. Form A is at (0.21, 0.37, 0.02), with 1 Fe at 1.97 Å and 1 O at 1.47 Å. Form B, which is as low, is at (0.59, 0.00, 0.02), with 1 Fe at 1.96 Å and 1 O at 1.47 Å. Form C, which is 0.06 eV higher, is spread out, with 3 O atoms off their sites in place of 2, whose sites span 3.13 Å. Form D, which is 0.06 eV higher, is a pair of O atoms 1.19 Å apart that share one O2 site. Energies are counted from the interstitial's lowest form. The interstitial's lowest hops are one from form C to form C, in which 3 atoms move together, by 1.51, 0.76 and 0.76 Å, with its saddle at 0.15 eV; one from form C to form C, in which 5 atoms move together, by 2.11, 0.80, 0.80, 0.76 and 0.76 Å, at 0.77 eV; one from form C to form C, in which 5 atoms move, but not in step, by 1.58, 0.84, 0.84, 0.76 and 0.76 Å, at 0.79 eV; one from form C to form D, in which 4 atoms move, but not in step, by 2.11, 0.80, 0.80 and 0.76 Å, at 0.79 eV. Of 40 candidate hops, 10 were followed to a saddle, and 6 of those proved to be several hops in a row. As the potential relaxes them, without DFT, the hops that it followed to a saddle cross the crystal in the ab plane at 0.79 eV, which is at best an upper limit. That figure doesn't count as a value. Halfway along, and roughly relaxed by the potential in the smaller cell, 2 hops whose saddles weren't reached lie at 0.05 eV and 0.19 eV. The search broke down there, so that is no result. Every barrier, place, length and energy here, but the perfect crystal's, comes from structures that the learned potential relaxed and DFT didn't. Fixed settings of the search for hops, unless a run says otherwise: BFGS relaxes the defect's forms to 0.015 eV/Å or for 150 steps, whichever comes first. Each hop is first relaxed halfway along, in up to 5 of the roomiest ways past the atoms in between. Only hops that may bear on a barrier, and a few more, get a band, by one of those ways. Another way gets one only if its middle lies below that band's top, so a lower way can be missed. A band starts with 5 to 9 images between its ends, and has springs of 1 eV/Å² and the improved tangent. FIRE moves it to 0.3 eV/Å or for 25 steps, and then, with its top image climbing and looser limits for the others, to 0.04 eV/Å or for 80 steps. A band that passes a resting place is split there. A top image that hasn't settled is then moved on its own, by BFGS. A hop is given up if its ends relax to other places, if over 0.12 eV/Å is left on its top image, or if an atom jumps over 2.2 Å between images. In a larger cell BFGS relaxes each form and saddle to 0.01 eV/Å or for 110 steps, with a saddle kept from moving along its unstable mode, or along its band if none is found. It counts as lost there if its fastest atom's distance to one of its 4 nearest neighbours changes by over 0.3 Å. Any band still running 120 minutes into the search is stopped, and so is any relaxation at 180 minutes. Fixed settings of the denser bands in PET-OMat: up to 12 hops that still have no saddle, and may decide the easiest path or the barrier that was asked for, get such bands from two starts, and keep the lower. Those have 7 to 35 images between their ends, whatever number the run has set, and springs of 5 eV/Å². FIRE moves them whole for up to 250 steps, and only then do their top images climb, by BFGS. They are given up 220 minutes into the search, and in this potential the search's other two limits on time are 180 minutes longer than usual. Within one search, any second potential only recalculates the energies, with no atom moved, and its figures aren't given here.", "The remaining notes are on the crystal's structure and ground state.", "The crystal's relaxation began in space group R-3m with 13 atoms in the primitive cell, and didn't keep that symmetry."]}, "run_times": {"this_calculation": ["The learned potential PET-OMat, relaxations and nudged elastic bands for an interstitial's hops, then single points of the smaller cell in MACE-MPA-0 (53 atoms, at least 10 paths, minima and saddles relaxed again with 313 atoms): 4.0 h on 16 vCPUs (AMD EPYC)."]}}